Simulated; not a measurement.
{"formula": "CaMg2AsP", "space_group": "P3m1", "property": "infrared spectrum", "method": {"name": "r²SCAN, from the harmonic vibrations at Γ and the Born charges", "program": "dft", "known_error": "In our tests of r²SCAN on 200 measured infrared and Raman lines of 41 crystals, half of the frequencies were within 1.6% and nine in ten within 7%, soft ones worst, but no intensity was compared with a measurement."}, "notes": ["By symmetry, the optical modes are 4A1 + 4E, seen in both Raman and infrared spectra.", "Only a few kinds of bond are examined in naming a mode's motion, so it may also stretch others.", "The lines are at their harmonic, transverse frequencies. Stability away from Γ wasn't calculated. Intensities are areas, averaged over directions and for a mole of the formula as it's written. A relative one has the largest as 100. Brackets give the direction of the field that is absorbed. Only the main shares of the kinetic energy are given.", "The remaining notes are on the crystal's structure and ground state.", "The gap in r²SCAN is typically 20 to 30% too narrow, by our tests."], "caution": "Some of these results are doubtful; see the notes after them.", "values": {"infrared_active_lines": 8, "strongest_line_cm-1": 283, "its_intensity_km_per_mol": 693, "total_intensity_km_per_mol": 2322, "highest_polar_longitudinal_frequency_cm-1": 363, "lines": [{"frequency_cm-1": 138, "symmetry": "E (⊥ c)", "relative_intensity": 6, "raman_active": true, "kinetic_energy": "As 43%, P 22%, Mg 20%"}, {"frequency_cm-1": 163, "symmetry": "E (⊥ c)", "relative_intensity": 33, "raman_active": true, "kinetic_energy": "Ca 65%, P 18%, Mg 17%"}, {"frequency_cm-1": 180, "symmetry": "A1 (∥ c)", "relative_intensity": 53, "raman_active": true, "kinetic_energy": "As 52%, Ca 39%"}, {"frequency_cm-1": 238, "symmetry": "A1 (∥ c)", "relative_intensity": 27, "raman_active": true, "kinetic_energy": "P 62%, Ca 24%"}, {"frequency_cm-1": 258, "symmetry": "A1 (∥ c)", "relative_intensity": 0, "raman_active": true, "kinetic_energy": "Mg 98%", "motion": "stretches Mg–As"}, {"frequency_cm-1": 283, "symmetry": "E (⊥ c)", "relative_intensity": 100, "raman_active": true, "kinetic_energy": "Mg 77%, As 18%", "motion": "stretches Mg–As"}, {"frequency_cm-1": 300, "symmetry": "A1 (∥ c)", "relative_intensity": 36, "raman_active": true, "kinetic_energy": "Mg 63%, P 22%", "motion": "stretches Mg–P"}, {"frequency_cm-1": 312, "symmetry": "E (⊥ c)", "relative_intensity": 80, "raman_active": true, "kinetic_energy": "Mg 60%, P 40%", "motion": "stretches Mg–P"}]}, "structure": {"cell": {"a": 4.288, "c": 7.034}, "sites": [["Ca", "1a", 0, 0, 0], ["Mg", "1b", "1/3", "2/3", 0.3573], ["Mg", "1c", "2/3", "1/3", 0.626], ["As", "1b", "1/3", "2/3", 0.7464], ["P", "1c", "2/3", "1/3", 0.2509]], "relaxed_in": "r²SCAN", "starting_structure": "a calculated one from the Open Quantum Materials Database"}, "ground_state": {"method": "r²SCAN", "program": "dft", "energy_above_hull_meV_per_atom": 4, "magnetic_order": "none"}, "notes_on_the_results": {"notes": ["The second strongest line, at 312 cm⁻¹, is 80% as strong as the strongest, so a small error could make them change places.", "The Born charges, as means over directions and each element's atoms, are 2.37 for Ca, 1.75 for Mg, −2.86 for As and −3.01 for P."]}, "run_times": {"this_property": ["r²SCAN DFPT Γ-point phonons, permittivity and Born charges with their ground state (5 atoms, 196 k-points, further k-points of its own for the field's response): 16 s on 16 vCPUs (AMD EPYC)."]}}